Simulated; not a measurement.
{"formula": "HgSe", "space_group": "F-43m", "property": "relaxed structure and ground state", "method": {"name": "PBE", "program": "VASP 6.6.1", "in_general": "The crystal is relaxed with density functional theory in VASP, a plane-wave PAW code, using PBE, a GGA functional, with spin. DFT starts from a learned potential's guess (PET-MAD or PET-OMat) where that lies near the starting structure, and from the starting structure too where the guess goes far. A few collinear magnetic orders are tried wherever a moment survives, and the relaxation keeps the starting symmetry unless such an order lowers it. All this is at 0 K, for perfectly ordered crystals, without zero-point energy, spin–orbit coupling, a Hubbard U or long-range dispersion forces. VASP gives the energies, forces and stresses, and our own optimiser moves the atoms and the cell, with the stress corrected for the finite cutoff."}, "values": {"volume_Å3_per_atom": 30.72, "density_g_per_cm3": 7.56, "formation_energy_eV_per_atom": -0.215, "band_gap_eV": 0.0, "magnetic_order": "none"}, "structure": {"cell": {"a": 6.264}, "sites": [["Hg", "4a", 0, 0, 0], ["Se", "4c", 0.25, 0.25, 0.25]], "relaxed_in": "PBE", "starting_structure": "a measured one from the Crystallography Open Database", "before_relaxation": {"space_group": "F-43m", "cell": {"a": 6.072}, "sites": [["Hg", "4a", 0, 0, 0], ["Se", "4c", 0.25, 0.25, 0.25]]}}, "measured": ["Measured at an unlisted temperature: a = 6.084 Å (Earley, American Mineralogist 35, 337, 1950; COD 9000047). The relaxed volume is 9.1% larger.", "The calculation began from the structure of COD 1538962 (Inorganic Materials (USSR) 25, 198, 1989)."], "notes_on_the_results": {"notes": ["Relaxed HgSe: space group F-43m, 2 atoms in the primitive cell, 30.72 Å³ per atom, 7.56 g/cm³", "Neighbours: Hg has 4 Se at 2.71 Å [HgSe₄ tetrahedron]. Se has 4 Hg at 2.71 Å.", "Formation energy: −0.215 eV per atom, from simple cubic Hg (space group Pm-3m, not its usual form) and trigonal Se (space group P3_121).", "Magnetism: no moments. No lower state came from starting with parallel spins.", "Band gap (PBE): none, or under 0.05 eV, as the valence and conduction bands touch or nearly do. The density of states at the Fermi level, averaged over about 0.1 eV, is under 0.02 per eV per atom."]}, "run_times": {"this_calculation": ["VASP, PBE single point, 3 runs (2 atoms, light settings): from 9 s (9×9×9 k-mesh) to 10 s (9×9×9 k-mesh, spin-polarised) on 16 vCPUs (AMD EPYC), summing to 29 s.", "The learned potential PET-OMat, finite-difference Hessian to precondition DFT's relaxation, 2 runs (2 atoms): 9 to 10 s each on 4 vCPUs (AMD EPYC).", "VASP, PBE relaxation, 2 runs (2 atoms, 2 steps): 17 s (9×9×9 k-mesh) and 19 s (12×12×12 k-mesh) on 16 vCPUs (AMD EPYC).", "VASP, PBE single point with band energies (2 atoms, 9×9×9 k-mesh, bands at 302 k-points): 24 s on 16 vCPUs (AMD EPYC).", "Together these used 25 vCPU-minutes."]}}